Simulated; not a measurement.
{"formula": "AgAlMo2O8", "space_group": "C2/c", "property": "refractive index and optical absorption", "method": {"name": "r²SCAN by independent particles, moved to HSE06's gap, without excitons, local fields, phonons or spin–orbit coupling", "program": "dft", "known_error": "In our tests on 54 crystals with direct gaps over 1.2 eV, it missed the refractive index measured below the gap by 3% on average, while Abbe numbers were about a quarter too high, and absorption near the edge was often only half the measured."}, "notes": ["The onsets share the error of HSE06's gap. In our tests on 35 oxides of early transition metals to which it gave over 4 eV, HSE06's gap was always wider than the measured one, mostly an edge of absorption, by 1.0 eV on average.", "Coordinates of k are in the reciprocal axes of the conventional cell.", "The remaining notes are on the crystal's structure and ground state.", "r²SCAN puts Cu's and Ag's filled d levels too high, so such a compound's gap is typically 0.8 to 1.5 eV too narrow, and can close."], "caution": "Some of these results are doubtful; see the notes after them.", "values": {"refractive_index_at_long_wavelengths": 2.0, "electronic_permittivity": 3.98, "refractive_index_at_589_nm": 2.05, "refractive_index_at_589_nm_by_polarisation": {"at 27° from a": 2.0, "along b": 2.06, "at 27° from c": 2.08}, "birefringence_at_long_wavelengths": 0.065, "birefringence_at_589_nm": 0.074, "abbe_number": 26, "onset_of_direct_absorption_at_1_per_μm_eV": 4.43, "onset_above_band_gap_eV": 0.07, "onset_of_direct_absorption_at_10_per_μm_eV": 4.61, "direct_absorption_at_589_nm_per_μm": 0, "efficiency_of_an_ideal_solar_cell_0.5_μm_thick_by_direct_absorption_percent": 0.0}, "structure": {"cell": {"a": 9.641, "b": 5.172, "c": 13.609, "beta": 90.34}, "sites": [["Ag", "4e", 0, 0.0703, 0.25], ["Al", "4a", 0, 0, 0], ["Mo", "8f", 0.1732, 0.4637, 0.885], ["O", "8f", 0.0675, 0.1753, 0.8871], ["O", "8f", 0.0983, 0.3022, 0.4622], ["O", "8f", 0.1541, 0.107, 0.0743], ["O", "8f", 0.1736, 0.4079, 0.2681]], "relaxed_in": "r²SCAN", "starting_structure": "a guess, made by putting other elements into another crystal's structure, and relaxing or resizing it with learned potentials"}, "ground_state": {"method": "r²SCAN", "program": "dft", "energy_above_hull_meV_per_atom": 1, "magnetic_order": "none"}, "notes_on_the_results": {"notes": ["Every transition is moved up by 1.20 eV, which makes the least direct gap 4.38 eV, as in HSE06. That is also its band gap, to within 0.02 eV.", "The transition across r²SCAN's least direct gap, at the zone-boundary point k = (0.5, 0.5, −0.5), is forbidden or nearly so: its Kane energy 2|p|²/m is under 0.01 eV. The first transition at that point whose mean Kane energy is 1 eV or more lies 2.25 eV higher.", "The polarisations' onsets lie close together: their spread, from where one reaches 1 per μm to where all do, is 0.05 eV.", "Up to 11 eV, the mean ε₂, smoothed by 0.1 eV, has peaks of 2.4 at 5.3 eV, 5.5 at 6.5 eV and 4.5 at 9.1 eV.", "Spin–orbit coupling, which is left out, narrows the band gap by 0.05 eV, and may move the onsets by as much."]}, "run_times": {"this_property": ["HSE06 single point with band energies (24 atoms, 24 k-points, bands at 7 k-points): 28 s on 16 vCPUs (AMD EPYC).", "r²SCAN single point with independent-particle optics (24 atoms, 48 k-points, 12-point k-mesh for the optics, 191 bands, k·p interpolation between the k-points): 70 s on 4 vCPUs (AMD EPYC).", "r²SCAN single point with independent-particle optics (24 atoms, 48 k-points, 1 k-point for the optics, 58 empty bands): 29 s on 4 vCPUs (AMD EPYC).", "Together these used 14 vCPU-minutes."]}}